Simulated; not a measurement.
{"formula": "Co4IrGa5", "space_group": "P4/mmm", "property": "relaxed structure and formation energy", "method": {"name": "r²SCAN", "program": "dft", "known_error": "On magnetic metals in our tests, it missed measured formation enthalpies by 0.08 eV per atom and volumes by 2% on average. Its competing phases and elements may have used one too. Put on one zero, their energies agreed within 0.13 meV per atom in nine of ten, but about one magnetic run in fifty ended in another state."}, "notes": ["A learned potential took the relaxation's first steps, and DFT finished it. No distortion of lower symmetry was looked for, except any that an order of spins or orbitals brings, so the crystal may be unstable against one.", "The values with spin–orbit coupling rest on a further run, with no atom moved and the spins started along c. All the others leave it out.", "The hull is built from a list of measured and predicted phases of these elements, in the same method. Most of those were relaxed by a learned potential and then loosely by DFT, which in a few left the potential's cell as it was.", "In our tests the cohesive energies of 22 transition metals missed by 0.4 eV per atom on average, and a compound carries its elements' errors in proportion.", "The states at the Fermi level are averaged over about 0.1 eV.", "A label such as Co1 counts that element's sites, in the structure's order.", "The formation energy is relative to ferromagnetic fcc Co (lower in r²SCAN than its usual form), fcc Ir and α-Ga.", "Our list of phases has no other structure of this formula, so none was compared.", "r²SCAN puts the magnetic metals Cr, Fe and Co too low in energy beside many of their compounds, so one that has been made can seem unstable, most of all where that element is among its competing phases. In our tests, the formation energies of CoSb, Co₂P, Zr₂Co, HfCo₂, FeGe, FeSi and Cr₃Si lay about 0.1 to 0.2 eV per atom above measured ones, but those of Pt's alloys with Cr or Fe (CrPt₃, FePt, FePt₃ and Fe₃Pt) lay about as far below.", "r²SCAN can give a metal moments that are too large, or that the real one lacks, and can choose the wrong order."], "structure": {"cell": {"a": 2.922, "c": 14.192}, "sites": [["Co", "2g", 0, 0, 0.2071], ["Co", "2g", 0, 0, 0.4023], ["Ir", "1a", 0, 0, 0], ["Ga", "1d", 0.5, 0.5, 0.5], ["Ga", "2h", 0.5, 0.5, 0.1116], ["Ga", "2h", 0.5, 0.5, 0.3051]], "relaxed_in": "r²SCAN", "before_relaxation": {"source": "a calculated one from the Alexandria database", "space_group": "P4/mmm", "cell": {"a": 2.939, "c": 14.432}, "sites": [["Co", "2g", 0, 0, 0.2072], ["Co", "2g", 0, 0, 0.4024], ["Ir", "1a", 0, 0, 0], ["Ga", "1d", 0.5, 0.5, 0.5], ["Ga", "2h", 0.5, 0.5, 0.1115], ["Ga", "2h", 0.5, 0.5, 0.3053]]}}, "values": {"formation_energy_eV_per_atom": -0.238, "energy_above_hull_meV_per_atom": 26, "cohesive_energy_eV_per_atom": 4.26, "band_gap_eV": 0.0, "states_at_fermi_level_per_eV_per_atom": 0.28, "unenhanced_sommerfeld_coefficient_mJ_per_K2_per_mol_of_atoms": 0.65, "density_g_per_cm3": 10.64, "volume_Å3_per_atom": 12.11, "magnetic_order": "antiferromagnetic", "kind_of_order_is_decided_in_this_method": true, "net_moment_μB_per_formula_unit": 0.0, "formation_energy_with_spin_orbit_eV_per_atom": -0.232, "band_gap_with_spin_orbit_eV": 0.0, "states_at_fermi_level_with_spin_orbit_per_eV_per_atom": 0.28, "dimensions_of_bonding": 3, "is_polar": false, "nearest_neighbours_Å": {"Co–Ga": 2.47, "Ir–Ga": 2.6}, "neighbours": {"Co1": "8 Ga (4 at 2.47 and 4 at 2.49 Å), 5 Co (1 at 2.77 and 4 at 2.92 Å) and 1 Ir at 2.94 Å", "Co2": "8 Ga (4 at 2.48 and 4 at 2.49 Å) and 6 Co (2 at 2.77 and 4 at 2.92 Å)", "Ir": "8 Ga at 2.60 Å, 4 Ir at 2.92 Å and 2 Co at 2.94 Å", "Ga1": "8 Co at 2.49 Å and 6 Ga (2 at 2.77 and 4 at 2.92 Å)", "Ga2": "4 Co at 2.47 Å, 4 Ir at 2.60 Å and 5 Ga (1 at 2.75 and 4 at 2.92 Å)", "Ga3": "8 Co (4 at 2.48 and 4 at 2.49 Å) and 6 Ga (1 at 2.75, 1 at 2.77 and 4 at 2.92 Å)"}, "lowest_mixture_of_other_formulas": [{"formula": "CoGa", "space_group": "Pm-3m", "share_of_atoms": 0.667, "formation_energy_eV_per_atom": -0.189, "structure_is_from": "the Materials Project"}, {"formula": "Ir3Ga5", "space_group": "P-4n2", "share_of_atoms": 0.267, "formation_energy_eV_per_atom": -0.517, "structure_is_from": "the Materials Project"}, {"formula": "Co", "share_of_atoms": 0.067}], "energy_above_that_mixture_meV_per_atom": 26}, "notes_on_the_results": {"notes": ["The relaxed crystal is itself among the listed phases, one from Alexandria.", "Its electrons could fill whole bands, but these overlap the next by at least 1.67 eV."]}, "run_times": {"relaxation_and_ground_state": ["The learned potential PET-OMat, first guess at the structure, which DFT may not use (10 atoms): 14 s on 4 vCPUs (AMD EPYC).", "r²SCAN single point, 9 runs (10 atoms): from 11 s (72 k-points, spin-polarised) to 39 s (392 k-points, spin-polarised, light settings) on 4 vCPUs (AMD EPYC), summing to 3.9 min.", "r²SCAN single point, 11 runs (spin-polarised): from 12 s (10 atoms, 864 k-points) to 32 s (20 atoms, 432 k-points) on 16 vCPUs (AMD EPYC), summing to 3.5 min.", "r²SCAN relaxation, 5 runs (spin-polarised): from 16 s (10 atoms, 324 k-points, 6 steps) to 42 s (20 atoms, 432 k-points, 4 steps) on 16 vCPUs (AMD EPYC), summing to 2.6 min.", "r²SCAN single point, 12 runs (20 atoms, spin-polarised, light settings): from 14 s to 45 s (both of those: 196 k-points) on 16 vCPUs, summing to 5.5 min.", "r²SCAN single point with band energies (10 atoms, 864 k-points, bands at 198 k-points, spin-polarised): 33 s on 16 vCPUs (AMD EPYC).", "r²SCAN single point with density of states (10 atoms, 162 k-points, 1,296-point k-mesh for the density of states, spin-polarised): 23 s on 16 vCPUs (AMD EPYC).", "r²SCAN+SOC single point with density of states (10 atoms, 162 k-points, 1,296-point k-mesh for the density of states): 2.3 min on 16 vCPUs (AMD EPYC).", "Together these used 4.2 vCPU-hours."]}}